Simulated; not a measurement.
{"formula": "Ag3SbS3", "space_group": "R3c", "property": "Bader charges", "method": {"name": "r²SCAN+rVV10, with Bader's analysis of the density", "program": "our DFT code", "known_error": "In our tests on over 100 crystals, our DFT code's and VASP's mean charges of an element differed by 0.01 e in the median, and by about 0.3 e at most, in perchlorates, where our DFT code's match a calculation with all the electrons."}, "notes": ["A Bader charge is not an oxidation state: in a salt it's usually smaller, and in an alloy it also counts how the atoms share the space.", "Our own script averages the atoms' charges, and gives any maximum of the density on a bond between two like atoms of a non-metal or metalloid to those atoms.", "The values leave out spin–orbit coupling.", "The remaining notes are on the crystal's structure and ground state.", "A real form can lie above another if it is made at high pressure or temperature. DFT can also misrank two forms, as r²SCAN puts rutile above anatase, and hcp Co above bcc.", "r²SCAN+rVV10 puts Cu's and Ag's filled d levels too high, so such a compound's gap is typically 0.6 to 1.1 eV too narrow, and can close."], "caution": "The crystal's structure or ground state is in some doubt; see the notes after the results.", "structure": {"cell": {"a": 10.848, "c": 9.029}, "sites": [["Ag", "18b", 0.0858, 0.3784, 0], ["Sb", "6a", 0, 0, 0.5259], ["S", "18b", 0.1004, 0.2253, 0.6674]], "relaxed_in": "r²SCAN+rVV10", "starting_structure": "a calculated one from the Materials Project"}, "values": {"mean_charges_e": {"Ag": 0.39, "Sb": 1.14, "S": -0.77}, "mean_basin_volumes_Å3": {"Ag": 20.3, "Sb": 23.5, "S": 23.0}}, "ground_state": {"method": "r²SCAN+rVV10", "program": "our DFT code", "energy_above_hull_meV_per_atom": 15, "magnetic_order": "none"}, "notes_on_the_results": {"notes": ["The remaining notes are on the crystal's structure and ground state.", "The crystal's relaxation moved far from the starting structure.", "The crystal lies 15 meV per atom above another structure of this formula, a measured one (COD 9009268) in space group P2_1/c."]}, "run_times": {"this_property": ["Our DFT code, r²SCAN+rVV10 single point with Bader charges (14 atoms, 144 k-points): 34 s on 4 vCPUs (AMD EPYC)."]}}